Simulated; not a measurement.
{"material": "amorphous Zn₀.₈Ta₀.₂O₁.₃ on Si", "family": "amorphous insulators on silicon, germanium and other cubic channels", "design": {"channel": "Si", "host": "Zn", "guest": "Ta", "share": 0.2, "nitrogen": 0}, "what": "one cell of amorphous Zn₀.₈Ta₀.₂O₁.₃", "formula": "Ta10Zn40O65", "method": "Quenched from the melt with the learned potential PET-MAD, which also gave the vibrations, and relaxed with its cell in r²SCAN (our DFT code). The gap with vibrations is from one snapshot, so its difference from the gap at rest is noisy. A gap is at Γ. It passes over one filled level for every 20 anions, and up to as many empty ones that are spread over fewer than ten atoms. The optical permittivity is from r²SCAN in VASP.", "check_against_measurements": {"summary": "This method failed its check, against internal photoemission from one group on 12 channels and photoemission from seven groups on silicon. Between channels, a change in the insulator's conduction edge over the channel's valence edge was 0.68 eV off (root mean square), where 0.5 was allowed and predicting no change gives 0.70. A change of insulator was 0.69 eV off for electrons, against 0.64, and 0.87 for holes, against 0.92. Without silica, both were about twice as far off as predicting no change. Against internal photoemission, the conduction edges of insulators other than silica lay 0.5 eV too low on silicon, on average, and 0.5 eV too high on germanium. Barriers for holes were 0.7 eV too high on average, and Al₂O₃'s and HfO₂'s on silicon 0.9 to 2.3 eV too high. Nine of the alloy channels weren't compared, SiGe among them. The channel's gap, which the barrier for electrons subtracts, is unchecked, as are the density, the permittivity and the bonds.", "properties": {}}, "caveats": ["By our own rule, a cell is partly crystallised if its cations' strongest Bragg peak is over half a perfect crystal's. Glassy ones have 0.15 to 0.4 of it, and some lie between.", "The hybrid's gaps of these glasses can miss those of real films by about 2 eV either way. Silica's is 9.9 eV against a measured 8.9 (Afanas'ev and Stesmans, 2000)."], "quench_ps": 15.9, "partly_crystallised": false, "density_g_cm3": 6.395, "optical_permittivity_zz": 4.129, "gap_ev": {"r2scan": 2.423, "hse06": 3.658, "dielectric_dependent_pbe0": 4.314, "dielectric_dependent_pbe0_with_vibrations": 4.189}, "cations": {"Ta": {"anions_around": 5.8, "median_bond_angstrom": 1.962}, "Zn": {"anions_around": 4.175, "median_bond_angstrom": 1.995}}, "largest_force_left_ev_angstrom": 0.046, "structure_from_learned_potential": {"lattice_angstrom": [[11.229, 0.0, 0.0], [0.0, 11.229, 0.0], [0.0, 0.0, 11.229]], "sites_fractional": [["O", 0.3281, 0.5602, 0.0716], ["Ta", 0.3945, 0.0074, 0.521], ["O", 0.8018, 0.8897, 0.6027], ["O", 0.8549, 0.731, 0.7735], ["Zn", 0.9229, 0.2379, 0.8523], ["O", 0.6296, 0.2896, 0.7355], ["Zn", 0.034, 0.5995, 0.3594], ["Zn", 0.5123, 0.1545, 0.0779], ["Zn", 0.4753, 0.3372, 0.8156], ["Zn", 0.8661, 0.0561, 0.6147], ["O", 0.9687, 0.3206, 0.1515], ["Zn", 0.5839, 0.6039, 0.8668], ["O", 0.1208, 0.5146, 0.2104], ["Zn", 0.922, 0.7417, 0.6095], ["O", 0.256, 0.6494, 0.7569], ["Zn", 0.786, 0.0423, 0.9119], ["Zn", 0.0252, 0.6085, 0.0878], ["Zn", 0.6048, 0.7737, 0.2877], ["O", 0.7002, 0.1142, 0.5242], ["Zn", 0.7041, 0.9944, 0.1806], ["O", 0.16, 0.4456, 0.8903], ["O", 0.6158, 0.5981, 0.3224], ["Zn", 0.9272, 0.0954, 0.3428], ["O", 0.336, 0.0624, 0.9302], ["O", 0.7044, 0.4006, 0.1735], ["Zn", 0.6971, 0.3275, 0.8976], ["O", 0.9488, 0.7452, 0.4303], ["O", 0.4307, 0.35, 0.1969], ["Zn", 0.8195, 0.4163, 0.3743], ["O", 0.7231, 0.8991, 0.3259], ["O", 0.5682, 0.7636, 0.7917], ["Zn", 0.2399, 0.1475, 0.0527], ["O", 0.9529, 0.2224, 0.5783], ["O", 0.2, 0.3069, 0.1293], ["O", 0.168, 0.0896, 0.6829], ["O", 0.4473, 0.5096, 0.8134], ["O", 0.8988, 0.9269, 0.9819], ["Zn", 0.3412, 0.7271, 0.372], ["Zn", 0.6224, 0.1247, 0.6936], ["O", 0.6376, 0.1624, 0.2209], ["Zn", 0.4471, 0.6888, 0.0958], ["Zn", 0.0779, 0.3517, 0.0115], ["Zn", 0.0683, 0.0444, 0.8239], ["O", 0.3801, 0.5571, 0.3203], ["Ta", 0.6406, 0.2059, 0.3861], ["Ta", 0.5252, 0.5309, 0.4528], ["Zn", 0.1759, 0.3055, 0.7909], ["O", 0.4284, 0.6739, 0.5179], ["O", 0.0079, 0.0194, 0.5026], ["O", 0.7977, 0.2114, 0.9731], ["O", 0.5386, 0.2892, 0.9734], ["Ta", 0.3063, 0.4598, 0.2093], ["O", 0.5809, 0.9878, 0.0633], ["O", 0.6227, 0.5636, 0.5783], ["Zn", 0.0982, 0.5755, 0.7818], ["Ta", 0.0823, 0.3376, 0.2773], ["O", 0.8718, 0.0534, 0.1788], ["O", 0.1702, 0.7177, 0.372], ["O", 0.4883, 0.1205, 0.4037], ["O", 0.0915, 0.2028, 0.9077], ["Ta", 0.0981, 0.857, 0.4384], ["Ta", 0.9748, 0.4042, 0.6052], ["O", 0.9887, 0.7682, 0.1533], ["Zn", 0.8608, 0.5796, 0.8692], ["Zn", 0.9739, 0.8059, 0.8789], ["O", 0.1425, 0.3272, 0.6053], ["O", 0.3671, 0.1011, 0.1721], ["O", 0.0853, 0.8194, 0.6018], ["O", 0.8182, 0.4239, 0.5477], ["Zn", 0.53, 0.9084, 0.9101], ["O", 0.0288, 0.9403, 0.301], ["Zn", 0.5498, 0.4129, 0.0916], ["O", 0.7161, 0.4932, 0.8361], ["Zn", 0.3295, 0.2988, 0.5758], ["Zn", 0.3033, 0.5457, 0.9031], ["O", 0.4408, 0.7942, 0.2436], ["Zn", 0.6897, 0.935, 0.4868], ["Zn", 0.2148, 0.8136, 0.7138], ["O", 0.352, 0.9042, 0.6623], ["O", 0.3355, 0.2736, 0.7483], ["Zn", 0.3657, 0.5614, 0.6603], ["O", 0.0754, 0.1903, 0.3578], ["Ta", 0.9922, 0.9342, 0.1276], ["Ta", 0.1078, 0.1559, 0.5423], ["O", 0.2457, 0.3519, 0.3412], ["Zn", 0.7209, 0.8391, 0.747], ["O", 0.1278, 0.8855, 0.8486], ["Zn", 0.6938, 0.4362, 0.668], ["O", 0.6518, 0.996, 0.8102], ["O", 0.4041, 0.4415, 0.5444], ["O", 0.9403, 0.3852, 0.7684], ["O", 0.2797, 0.1589, 0.4835], ["Zn", 0.802, 0.2509, 0.1476], ["O", 0.8124, 0.239, 0.3473], ["O", 0.0122, 0.4257, 0.41], ["Zn", 0.3365, 0.0968, 0.7686], ["O", 0.4, 0.8286, 0.0024], ["O", 0.5954, 0.3624, 0.4173], ["O", 0.0253, 0.6461, 0.9192], ["O", 0.5221, 0.8994, 0.4984], ["Zn", 0.8517, 0.7722, 0.2924], ["O", 0.8575, 0.5636, 0.2893], ["O", 0.9029, 0.0799, 0.7801], ["Ta", 0.7418, 0.5709, 0.1609], ["O", 0.2571, 0.9293, 0.441], ["O", 0.5836, 0.5838, 0.0532], ["Zn", 0.4251, 0.9401, 0.1506], ["O", 0.731, 0.742, 0.1631], ["O", 0.0185, 0.5668, 0.6283], ["O", 0.138, 0.9924, 0.0767], ["Zn", 0.2557, 0.9084, 0.9599], ["O", 0.4578, 0.1052, 0.643], ["Zn", 0.3508, 0.2035, 0.31], ["Zn", 0.4837, 0.784, 0.6414], ["O", 0.8573, 0.5506, 0.045]]}, "structure_after_r2scan": {"lattice_angstrom": [[11.465, 0.254, 0.012], [0.254, 11.127, 0.15], [0.012, 0.15, 11.13]], "sites_fractional": [["O", 0.3231, 0.5661, 0.0731], ["Ta", 0.392, 0.003, 0.5284], ["O", 0.8037, 0.8888, 0.6011], ["O", 0.8602, 0.7263, 0.7745], ["Zn", 0.9212, 0.2429, 0.8496], ["O", 0.6284, 0.2887, 0.7326], ["Zn", 0.0473, 0.6011, 0.3689], ["Zn", 0.5123, 0.1571, 0.0841], ["Zn", 0.4738, 0.3372, 0.8086], ["Zn", 0.8675, 0.0516, 0.6156], ["O", 0.9728, 0.3223, 0.15], ["Zn", 0.5827, 0.6027, 0.8654], ["O", 0.1196, 0.5182, 0.214], ["Zn", 0.9245, 0.7402, 0.6078], ["O", 0.2535, 0.6448, 0.7548], ["Zn", 0.7901, 0.0453, 0.9095], ["Zn", 0.0199, 0.6085, 0.0893], ["Zn", 0.6014, 0.775, 0.2812], ["O", 0.7028, 0.1109, 0.5236], ["Zn", 0.7056, 0.992, 0.1786], ["O", 0.1689, 0.4411, 0.8899], ["O", 0.6068, 0.5976, 0.316], ["Zn", 0.9291, 0.1018, 0.3433], ["O", 0.322, 0.0654, 0.9335], ["O", 0.7045, 0.3989, 0.1614], ["Zn", 0.69, 0.3263, 0.8986], ["O", 0.9554, 0.743, 0.4286], ["O", 0.4286, 0.3501, 0.1982], ["Zn", 0.8192, 0.4145, 0.3767], ["O", 0.7219, 0.8867, 0.3243], ["O", 0.5741, 0.7659, 0.7896], ["Zn", 0.2363, 0.1442, 0.0624], ["O", 0.9573, 0.2289, 0.5832], ["O", 0.1997, 0.3069, 0.1332], ["O", 0.1726, 0.0867, 0.6871], ["O", 0.4494, 0.5123, 0.8142], ["O", 0.9043, 0.9266, 0.9808], ["Zn", 0.341, 0.7338, 0.3711], ["Zn", 0.621, 0.1229, 0.6921], ["O", 0.637, 0.1589, 0.2236], ["Zn", 0.4434, 0.6884, 0.0947], ["Zn", 0.0803, 0.3522, 0.0085], ["Zn", 0.0689, 0.0452, 0.8266], ["O", 0.3773, 0.5569, 0.3227], ["Ta", 0.6383, 0.2059, 0.3862], ["Ta", 0.5245, 0.5319, 0.4507], ["Zn", 0.1803, 0.3014, 0.7907], ["O", 0.4241, 0.676, 0.5183], ["O", 0.0107, 0.0236, 0.5097], ["O", 0.8, 0.2123, 0.9712], ["O", 0.5353, 0.2893, 0.9723], ["Ta", 0.3049, 0.4639, 0.2133], ["O", 0.5792, 0.9873, 0.065], ["O", 0.6173, 0.5691, 0.5768], ["Zn", 0.1016, 0.5737, 0.7804], ["Ta", 0.0838, 0.3397, 0.2753], ["O", 0.8682, 0.055, 0.176], ["O", 0.175, 0.7203, 0.3719], ["O", 0.4901, 0.1327, 0.4127], ["O", 0.0861, 0.2058, 0.9043], ["Ta", 0.1, 0.8587, 0.4405], ["Ta", 0.9744, 0.4092, 0.6055], ["O", 0.9828, 0.7674, 0.1622], ["Zn", 0.8644, 0.5673, 0.8637], ["Zn", 0.9757, 0.8017, 0.8783], ["O", 0.1407, 0.3275, 0.6052], ["O", 0.3692, 0.1021, 0.1755], ["O", 0.0842, 0.8169, 0.6042], ["O", 0.8202, 0.4331, 0.5503], ["Zn", 0.5399, 0.905, 0.9124], ["O", 0.0237, 0.9464, 0.3051], ["Zn", 0.5473, 0.4113, 0.0928], ["O", 0.7155, 0.4908, 0.8348], ["Zn", 0.3183, 0.3086, 0.5629], ["Zn", 0.3043, 0.5439, 0.9037], ["O", 0.4382, 0.7939, 0.2411], ["Zn", 0.6889, 0.9319, 0.4845], ["Zn", 0.2141, 0.8131, 0.7145], ["O", 0.3507, 0.8934, 0.6593], ["O", 0.3373, 0.279, 0.7402], ["Zn", 0.3673, 0.5619, 0.6584], ["O", 0.0782, 0.191, 0.3598], ["Ta", 0.9908, 0.9342, 0.1293], ["Ta", 0.1089, 0.1555, 0.5449], ["O", 0.2439, 0.3535, 0.3453], ["Zn", 0.7254, 0.8363, 0.7487], ["O", 0.1272, 0.8815, 0.851], ["Zn", 0.6925, 0.4374, 0.667], ["O", 0.6599, 0.994, 0.8144], ["O", 0.4104, 0.4392, 0.5441], ["O", 0.9398, 0.3985, 0.7733], ["O", 0.281, 0.1562, 0.4884], ["Zn", 0.809, 0.2505, 0.146], ["O", 0.8114, 0.2392, 0.3454], ["O", 0.0106, 0.4288, 0.4092], ["Zn", 0.338, 0.1037, 0.7726], ["O", 0.4034, 0.8322, 0.9966], ["O", 0.6016, 0.3675, 0.4166], ["O", 0.029, 0.6403, 0.9205], ["O", 0.5232, 0.9002, 0.4935], ["Zn", 0.8481, 0.7588, 0.292], ["O", 0.8407, 0.5652, 0.2894], ["O", 0.9053, 0.0836, 0.7786], ["Ta", 0.7371, 0.5714, 0.1527], ["O", 0.2527, 0.9302, 0.445], ["O", 0.578, 0.5824, 0.0507], ["Zn", 0.4245, 0.9406, 0.1438], ["O", 0.7196, 0.7431, 0.1495], ["O", 0.0234, 0.5689, 0.6248], ["O", 0.1356, 0.9879, 0.0815], ["Zn", 0.254, 0.9074, 0.9584], ["O", 0.4603, 0.0877, 0.6538], ["Zn", 0.3538, 0.2035, 0.3133], ["Zn", 0.4909, 0.7763, 0.6387], ["O", 0.8577, 0.5529, 0.0425]]}, "run_times": ["r²SCAN and HSE06 on the channel's crystal in our DFT code (8 atoms): 26 s on 16 vCPUs (Intel Xeon).", "melt, quench and vibrations of the glass with PET-MAD, 6 runs (115 atoms): 2,824 to 3,117 s each on 4 vCPUs (AMD EPYC).", "r²SCAN relaxation of the glass in our DFT code, 6 runs (115 atoms): 147 to 1,244 s each on 16 vCPUs (AMD EPYC, Intel Xeon).", "levels of the glass in our DFT code, once with HSE06 and twice with dielectric-dependent PBE0, 6 runs (115 atoms): 307 to 850 s each on 16 vCPUs (AMD EPYC, Intel Xeon).", "melt and quench of the insulator on the channel with PET-MAD, 10 runs (242 atoms): 612 to 1,762 s each on 16 vCPUs (AMD EPYC, Intel Xeon).", "r²SCAN relaxation of the stack in our DFT code, 10 runs (242 atoms): 184 to 852 s each on 16 vCPUs (AMD EPYC, Intel Xeon)."]}